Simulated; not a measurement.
{"formula": "As2O5", "space_group": "P4_12_12", "property": "point defect", "of": {"defect": "S on O's site", "site": ["O", "8b", 0.0244, 0.7552, 0.6742]}, "method": {"name": "HSE06 supercell at one k-point, with the atoms held where r²SCAN left them after a search in PBEsol, and corrected for its size", "program": "VASP 6.6.1, with our DFT code for the band gap and the permittivities, and pydefect 0.10.1 for the correction"}, "notes": ["An electron that might trap itself beside it wasn't sought. Only the nearest neighbours are listed, so longer bonds may be left out.", "The remaining notes are on the crystal's structure and ground state.", "A measured crystal that otherwise matches it is reported with a distortion to a lower symmetry, which the calculated one lacks.", "The gap in r²SCAN is typically 20 to 30% too narrow, by our tests."], "caution": "Some of these results are doubtful; see the notes after them.", "structure": {"cell": {"a": 8.609, "c": 4.634}, "sites": [["As", "4a", 0.0978, 0.0978, 0], ["As", "4a", 0.7159, 0.7159, 0], ["O", "4a", 0.4444, 0.4444, 0], ["O", "8b", 0.0244, 0.7552, 0.6742], ["O", "8b", 0.1554, 0.264, 0.7692]], "relaxed_in": "r²SCAN", "starting_structure": "a measured one from the Crystallography Open Database"}, "values": {"host_band_gap_eV": 3.69, "stable_charges": [1, 0], "transition_levels": [{"charges": "+1/0", "above_valence_band_eV": 1.07, "below_conduction_band_eV": 2.61}]}, "ground_state": {"method": "r²SCAN", "program": "our DFT code", "energy_above_hull_meV_per_atom": 0, "magnetic_order": "none"}, "notes_on_the_results": {"notes": ["Charges from +2 to −2 were calculated, in a supercell of 84 atoms whose images lie 9.8 Å apart. There, at one mean-value k-point, away from Γ, VASP relaxed 18 defect structures with PBEsol, and then, with r²SCAN, the best at each charge that the defect held. A relaxation stops, often at its first step in the second functional, once it is predicted to gain under 4 meV more in the first or 8 meV in the second, and that gain is counted. One that runs out of steps may have up to 50 meV left. The size correction (after Kumagai and Oba) uses a static permittivity of 8.1 to 10.7 by axis. Of three sites it is on the one that is lowest at a charge of 0, by 0.08 and 0.83 eV in PBEsol. Its other charges were started only there, and on another site its levels may differ.", "VASP then ran HSE06 on two of the defect's structures and on the perfect cell, with the atoms held. Those are the states that were stable in r²SCAN or might become so, and the hybrid hasn't tested any other charge. The valence-band top is the perfect cell's highest level, moved by r²SCAN's step from its k-point to the true top, and the gap of 3.7 eV is HSE06's by our DFT code.", "As the Fermi level rises through the gap, the defect's charge goes from +1 to 0. (+1/0) lies 1.07 eV above the valence-band top and 2.61 eV below the conduction-band bottom. No negative state was found to be stable in the gap.", "Counting from the valence-band top, the study from r²SCAN's energies, in the same gap, has (+1/0) at 1.28 eV.", "At a charge of 0, it has 2 As at 2.10 to 2.26 Å and 1 O at 2.49 Å, where O had 2 As at 1.70 to 1.83 Å and 1 O at 2.44 Å, and lies 0.6 Å off the site. At a charge of +1, with one unpaired electron and 75% of the atoms' spin on one S, it has 2 As at 2.21 to 2.39 Å and 1 O at 2.43 Å, where O had 2 As at 1.70 to 1.83 Å and 1 O at 2.44 Å, and lies 0.7 Å off the site.", "HSE06 often makes so wide a gap too narrow, by a few tenths of an eV or, in the widest, by over 2 eV, so levels may lie further from one edge or both than is given, and one just inside the true gap may be missed."], "on_the_method": {"known_error": "This sort of defect wasn't checked systematically, but donors' levels deeper than 0.1 eV were 0.3 eV from measured ones on average, and anion vacancies' 0.5 eV."}}, "run_times": {"this_property": ["Our DFT code, r²SCAN single point (28 atoms, 24 k-points): 13 s on 4 vCPUs (AMD EPYC).", "Our DFT code, HSE06 single point (28 atoms, 45 k-points): 75 s on 16 vCPUs (AMD EPYC).", "Our DFT code, r²SCAN single point with band energies (28 atoms, 64 k-points, bands at 4 k-points): 26 s on 4 vCPUs (AMD EPYC).", "Our DFT code, r²SCAN DFPT Γ-point phonons, permittivity and Born charges with their ground state (28 atoms, 54 k-points, further k-points of its own for the field's response): 1.9 min on 16 vCPUs (AMD EPYC).", "pydefect, finite-size charge corrections, 16 runs: 2 to 3 s each on 4 vCPUs, summing to 34 s.", "Its runs, timed or not, include those on the perfect crystal, and the semilocal search for the defect's structures."]}}